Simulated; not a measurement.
{"formula": "Mg4Ir", "space_group": "I4/m", "property": "plasma frequency and Fermi velocity", "method": {"name": "r²SCAN", "program": "The DFT code and BoltzTraP2 26.3.1", "known_error": "In our tests on 28 metals, its plasma frequencies missed the measured ones by 13% in the median and were mostly too high, most of all in the magnets Fe and FeSn, at 1.7 and 2.6 times the measured."}, "notes": ["BoltzTraP2 interpolated the bands from 352 irreducible k-points. The sums over the Fermi surface are at 300 K, without spin–orbit coupling. The plasma frequency is Drude's, unscreened. All electrons are taken to have one mean free path λ, which isn't calculated. Correlations that make electrons heavier are left out."], "structure": {"cell": {"a": 6.464, "c": 4.259}, "sites": [["Mg", "8h", 0.2136, 0.3871, 0], ["Ir", "2a", 0, 0, 0]], "relaxed_in": "r²SCAN", "starting_structure": "a calculated one from the Alexandria database"}, "values": {"plasma_frequency_eV": 4.86, "rms_fermi_velocity_1e5_m_per_s": 6.82, "resistivity_times_mean_free_path_1e-16_ohm_m2": 15.0, "lowest_plasma_frequency_eV": 4.67, "highest_plasma_frequency_eV": 5.21, "resistivity_times_mean_free_path_along_best_axis_1e-16_ohm_m2": 13.5, "resistivity_times_mean_free_path_along_worst_axis_1e-16_ohm_m2": 15.9}, "ground_state": {"method": "r²SCAN", "program": "dft", "energy_above_hull_meV_per_atom": 83, "magnetic_order": "none"}, "notes_on_the_results": {"notes": ["The plasma frequency is 4.67 eV in the ab plane and 5.21 along c, with a root mean square of 4.86. On their own k-mesh, these sums have 0.35 states per eV and atom at the Fermi level.", "The resistivity times λ is 15.9 × 10⁻¹⁶ Ω m² in the ab plane and 13.5 along c, with a harmonic mean of 15.0."]}, "run_times": {"this_property": ["r²SCAN single point with band energies, 3 runs (5 atoms, 500 k-points): from 10 s (bands at 352 k-points) to 14 s (bands at 320 k-points) on 4 vCPUs, summing to 35 s.", "BoltzTraP2, band interpolation and Boltzmann transport, 2 runs (5 atoms, 4 bands): 11 s (125 irreducible k-points) and 11 s (352 irreducible k-points) on 4 vCPUs (AMD EPYC).", "Together these used 3.8 vCPU-minutes."]}}